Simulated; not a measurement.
{"kind": "the pinning of a ferroelectric domain wall by a point defect", "material": "HfO₂", "phase": "the polar orthorhombic phase (Pca2₁), with its long axis a, its polar and spacer layers of oxygen stacked along b, and its polar axis c. Its non-polar parent is taken as the cubic fluorite", "condition": "on its own relaxed lattice", "wall": "180° wall on (100), with the tetragonal pattern reversed and the polar layers in register", "domains": "B is A under the operation (a,b,−c) about a cation's site of the cubic fluorite. The tetragonal pattern is the oxygen columns' alternating shift along a.", "route": "As the wall moves, the threefold oxygens pass through the cations' plane, into the next tetrahedron along c.", "defect": "Mg in place of Hf, with a charge of −2", "site": "at (0, 0, 0) of the non-polar parent's cell", "method": "Plane-wave PAW DFT at 0 K, with no applied field and no zero-point energy, in our DFT code, whose builds are named with the runs below. The main method is r²SCAN+rVV10, on whose forces the structures were relaxed. The periodic cell has 192 sites and two walls, and is 42 Å long. Its vectors are held at the clean cell's, midway through a step. The defect repeats every 7.1 Å along the wall, one to 51 Å², and every energy is for that area. A uniform background balances its charge, with no correction. Its images make a charged sheet, whose field can attract a wall that is more polarisable than a domain. One wall was put at 6 places, 2.6 Å apart. At each, the defect began on its own site, wherever the switching had carried that, and its diffusion wasn't searched. Deep in a domain the defect lies 11.8 Å or more from either wall. Each time DFT relaxed it, the learned potential PET-MAD then relaxed 11 shaken copies, and DFT tried the lowest other forms that it found, and those from the wall's other places, if any. PET-MAD also relaxed up to 12 starts each time with one nearby oxygen moved by about 1 Å. DFT tried up to three low forms from those, and any like forms from the other places, short of a hop, which lowered none of the structures. A wall's stated distance leaves out any slide or lean of under a fifth of a step. At its lowest place, the host's moves and any empty site count from a clean cell whose wall lies only about there, which can shift them by 0.1 Å or more. A climbing elastic band joins each place to the next. It began on the clean wall's path, and on another too where PET-MAD found a lower one from other orders of the moving rows. The values in r²SCAN, PBEsol, LDA and HSE06 are single points on the main method's structures, stretched to each one's own lattice, which tend to agree better than separate relaxations would. Our DFT code's energies are on a shifted 2×2×1 k-mesh, at a cutoff of 540 eV (510 in HSE06). Its search for lower electronic states was on for each of those points, which were closed shells, without spin.", "numerical_checks": "For 55 cases in AlN, GaN and ZnO, a cell of 1.5 or 2 times the area, with longer columns, changed 54 bindings by 0.012 eV on average (7% of their mean size, and 0.15 eV at most, though some under 0.04 eV rose by half or more), and one by 0.22 eV, or 46% (GaN's N vacancy with a charge of +3, which took another form in the wider cell). But the barrier through the defect, less the clean wall's, fell in 46 of the 47 that have one, on average by about 100% of its mean size, and in nine enough to change its sign. For three defects in PbTiO₃, at 2.25 times the area, those two changes were 27% and 87%. For six at HfO₂'s Pbca wall, at twice the area, they were 7% and 104%, and for a charged vacancy the second changed sign. At another of HfO₂'s (010) walls three bindings fell by 8 to 38%, most for a charged vacancy that had held the wall partway through a step. So barriers, and such bindings, hold only for the cell that is named. Other walls of fluorites, and the niobates, hadn't been compared so. In 16 cases VASP's bindings on the same structures differed by 4% on average. Three times as many shaken copies changed none of 15 defects in AlN, HfO₂ and PbTiO₃ by over 1 meV, but shakes can miss a lower form altogether. Only fluorites can have had such starts, and the method says if they did. ", "series": ["The 180° wall on (100), with the tetragonal pattern reversed and the polar layers in register, moving so that the threefold oxygens pass through the cations' plane, into the next tetrahedron along c, in HfO₂, on its own relaxed lattice, with a defect at (0, 0, 0) of the non-polar parent's cell, in a supercell of 192 sites, changing the defect", "The 180° wall on (100), with the tetragonal pattern reversed and the polar layers in register, moving so that the threefold oxygens pass through the cations' plane, into the next tetrahedron along c, with Mg in place of a cation, with a charge of −2, at (0, 0, 0) of the non-polar parent's cell, in a supercell of 192 sites, changing the crystal"], "lab_check": "No measured wall energy, barrier or binding energy was found for HfO₂ or ZrO₂, so these values are unchecked. Of the first twelve 180° walls calculated in Hf₀.₅Zr₀.₅O₂, the main method's lowest is the one that is locally Pbca, which is the one that has been imaged (PMC8814215). That is a weak test, since earlier calculations agree. A preprint's line scans find more La at two of HfO₂'s walls than in the domains (arXiv:2603.15041), and our mark, set beforehand, was that La paired with a vacancy binds by over 0.05 eV at more than half of the walls. It does so at four of the six that were calculated, one of them by only 0.07 eV, and the other two give no binding, since the vacancy hops. That too is weak, as it tests only a sign, and our rule for telling a hop was settled after those runs.", "frame": "The wall lies in the xy plane, with the domain A above it and B below, and a step moves it upwards, so that B grows. From the non-polar parent, A's cations are shifted against its anions towards +x, and B's towards −x, and at a 90° wall both towards +z as well. A row is a line of atoms along x.", "meanings": "The binding energy is how far the lowest of the wall's places lies below the defect deep in the domain that it prefers. It's about zero or negative for a defect that repels the wall. The highest climb is the largest rise from any place to a later one as the wall passes, where steps beyond those calculated are taken to have the clean barrier.", "binding_energy_eV": {"r²SCAN+rVV10": 0.288, "r²SCAN": 0.293, "PBEsol": 0.29, "LDA": 0.319, "HSE06": 0.315}, "energy_deep_in_B_less_that_deep_in_A_eV": {"r²SCAN+rVV10": -0.001, "r²SCAN": -0.002, "PBEsol": -0.001, "LDA": -0.001, "HSE06": -0.002}, "clean_wall's_barrier_eV": {"r²SCAN+rVV10": 0.097, "r²SCAN": 0.09, "PBEsol": 0.103, "LDA": 0.124, "HSE06": 0.097}, "barrier_of_the_step_through_the_defect_upwards_and_downwards_eV": {"r²SCAN+rVV10": [0.025, 0.491], "r²SCAN": [0.027, 0.502], "PBEsol": [0.028, 0.499], "LDA": [0.028, 0.534], "HSE06": [0.033, 0.534]}, "highest_climb_to_pass_the_defect_upwards_and_downwards_eV": {"r²SCAN+rVV10": [0.429, 0.491], "r²SCAN": [0.424, 0.502], "PBEsol": [0.431, 0.499], "LDA": [0.474, 0.534], "HSE06": [0.453, 0.534]}, "agreement": "The methods agree on the sign of the defect's binding energy to the wall, and span 10% of the largest value. The methods agree on the sign of the barrier of the step through the defect, as the mean of its two directions, less the clean wall's, and span 16% of the largest value. The methods agree on the sign of the highest climb to pass the defect, in the harder direction, less the clean wall's barrier, and span 10% of the largest value.", "as_the_wall_passes": {"states": ["defect deep in A", "wall 6.5 Å below the defect", "top of band 1", "wall 3.9 Å below the defect", "top of band 2", "wall 1.3 Å below the defect", "top of band 3", "wall 0.7 Å above the defect", "top of band 4", "wall 3.9 Å above the defect", "top of band 5", "wall 6.5 Å above the defect", "defect deep in B"], "energies_eV": {"r²SCAN+rVV10": [0.0, 0.014, 0.125, 0.035, 0.187, 0.176, 0.201, -0.289, 0.139, 0.017, 0.13, -0.002, -0.001], "r²SCAN": [0.0, 0.014, 0.119, 0.036, 0.187, 0.181, 0.208, -0.294, 0.13, 0.017, 0.125, -0.002, -0.002], "PBEsol": [0.0, 0.013, 0.125, 0.035, 0.191, 0.179, 0.208, -0.292, 0.14, 0.018, 0.136, -0.002, -0.001], "LDA": [0.0, 0.013, 0.142, 0.037, 0.206, 0.186, 0.214, -0.32, 0.154, 0.016, 0.154, -0.002, -0.001], "HSE06": [0.0, 0.015, 0.129, 0.038, 0.191, 0.183, 0.216, -0.318, 0.135, 0.013, 0.132, -0.004, -0.002]}}, "in_r²SCAN+rVV10": {"clean_wall_energy_mJ_per_m2": 268, "single_domain": {"lattice_Å": {"a": 5.231, "b": 5.018, "c": 5.043}, "change_of_polarisation_as_the_wall_passes_by_Berry_phases_µC_per_cm2": 136.1}, "deep_in_A": {"Mg in place of Hf": {"distances_to_the_nearest_counter_ions_Å": [2.05, 2.12, 2.14, 2.15, 2.24, 2.32, 2.45, 3.19], "Bader_charge": 1.78}, "furthest_move_of_a_host_atom": "O, by 0.16 Å"}, "deep_in_B": {"Mg in place of Hf": {"distances_to_the_nearest_counter_ions_Å": [2.05, 2.12, 2.14, 2.15, 2.24, 2.32, 2.46, 3.18], "Bader_charge": 1.78}, "furthest_move_of_a_host_atom": "O, by 0.16 Å"}, "at_the_lowest_of_the_wall's_places": {"Mg in place of Hf": {"distances_to_the_nearest_counter_ions_Å": [2.03, 2.08, 2.08, 2.15, 2.22, 2.37, 3.05, 3.07], "Bader_charge": 1.77}, "furthest_move_of_a_host_atom": "O, by 0.40 Å"}}, "from_the_last_filled_level_to_the_first_empty_one_on_the_k-mesh_deep_in_A_deep_in_B_and_at_the_lowest_place_eV": {"about": "The charged sheet bends the bands across this cell, which can narrow these by 1 eV or more, and in a squat cell its images can widen them. So they're neither the crystal's gap nor a lone defect's level.", "r²SCAN+rVV10": [3.6, 3.6, 3.26], "HSE06": [4.57, 4.57, 4.24], "with_the_walls_and_no_defect": {"r²SCAN+rVV10": 4.75, "HSE06": 5.88}}, "structure_in_r²SCAN+rVV10": {"about": "The atoms within 3.9 Å of the defect at the lowest of the wall's places, in Å from it.", "atoms": ["Mg 0.000 0.000 0.000", "O -0.595 1.787 -0.750", "O 0.509 0.904 1.807", "O 1.304 -0.847 -1.388", "O -1.295 -1.191 1.235", "O -1.258 -0.970 -1.544", "O 1.270 -1.576 1.229", "O -2.895 0.871 0.424", "O 2.885 0.928 0.512", "O -0.304 -3.113 -0.746", "Hf 2.381 -0.009 2.227", "Hf -2.373 -2.238 -0.280", "O 1.945 1.788 -1.997", "Hf 0.100 -2.231 -2.535", "Hf 2.536 -2.311 -0.301", "Hf -0.120 -2.280 2.607", "Hf -2.713 -0.004 2.257", "O -0.589 1.016 -3.417", "Hf 0.046 2.704 -2.417", "Hf -0.068 2.627 2.568", "Hf -2.507 2.707 -0.301", "Hf -2.477 0.039 -2.854", "Hf 2.553 0.042 -2.830", "O 1.239 3.482 1.131", "Hf 2.671 2.780 -0.280"]}, "run_times": ["r²SCAN+rVV10 relaxation of the unit cell in our DFT code, with starts or steps proposed by the learned potential PET-MAD, and its Berry phases (12 atoms): 73 s on 8 vCPUs (AMD EPYC).", "r²SCAN+rVV10 relaxations and elastic bands of a clean wall in our DFT code, with starts or steps proposed by the learned potential PET-MAD (96 atoms): 1,931 s on 8 vCPUs (AMD EPYC).", "r²SCAN+rVV10 single points in our DFT code, with a search for lower electronic states (96 atoms): 954 s on 8 vCPUs (AMD EPYC).", "r²SCAN+rVV10 relaxations and elastic bands of the clean wall in the defect's cell, in our DFT code, with starts or steps proposed by the learned potential PET-MAD (192 atoms): 2,864 s on 32 vCPUs (AMD EPYC).", "r²SCAN+rVV10 relaxations of the defect with the wall at one place, in our DFT code, with starts or steps proposed by the learned potential PET-MAD, 8 runs (192 atoms): 347 to 1,118 s each on 16 vCPUs (AMD EPYC, Intel Xeon).", "r²SCAN+rVV10 relaxations in our DFT code, where the defect's forms at the wall's places differed, from each other's (192 atoms): 601 s on 16 vCPUs (AMD EPYC).", "a search by the learned potential PET-MAD for forms of the defect with one anion moved far, and r²SCAN+rVV10 relaxations in our DFT code of any low ones, 8 runs (192 atoms): 88 to 501 s each on 16 vCPUs (AMD EPYC, Intel Xeon).", "r²SCAN+rVV10 elastic bands of one step of the wall, in our DFT code, with starts or steps proposed by the learned potential PET-MAD, 5 runs (192 atoms): 1,552 to 4,021 s each on 16 vCPUs (AMD EPYC, Intel Xeon).", "r²SCAN+rVV10 single points in our DFT code, with a search for lower electronic states, 2 runs (192 atoms): 1,357 to 6,465 s each on 16 vCPUs (AMD EPYC, Intel Xeon).", "r²SCAN relaxation of the unit cell in our DFT code, with starts or steps proposed by the learned potential PET-MAD, and its Berry phases (12 atoms): 61 s on 8 vCPUs (AMD EPYC).", "r²SCAN single points in our DFT code, with a search for lower electronic states, 2 runs (192 atoms): 1,471 to 3,332 s each on 16 vCPUs (AMD EPYC, Intel Xeon).", "PBEsol relaxation of the unit cell in our DFT code, with starts or steps proposed by the learned potential PET-MAD, and its Berry phases (12 atoms): 63 s on 8 vCPUs (AMD EPYC).", "PBEsol single points in our DFT code, with a search for lower electronic states, 2 runs (192 atoms): 311 to 1,091 s each on 16 vCPUs (AMD EPYC, Intel Xeon).", "LDA relaxation of the unit cell in our DFT code, with starts or steps proposed by the learned potential PET-MAD, and its Berry phases (12 atoms): 55 s on 8 vCPUs (AMD EPYC).", "LDA single points in our DFT code, with a search for lower electronic states, 2 runs (192 atoms): 309 to 774 s each on 16 vCPUs (AMD EPYC).", "HSE06 relaxation of the unit cell in our DFT code, with starts or steps proposed by the learned potential PET-MAD (12 atoms): 63 s on 8 vCPUs (AMD EPYC).", "HSE06 single points in our DFT code, with a search for lower electronic states (192 atoms): 183 s on one H200.", "HSE06 single points in our DFT code, with a search for lower electronic states (192 atoms): 356 s on one H100."]}